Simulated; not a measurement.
{"formula": "CaScPdPt", "space_group": "F-43m", "property": "orbital make-up of the electronic states", "method": {"name": "r²SCAN, with Löwdin's projections of the states", "program": "our DFT code", "known_error": "In our tests on 61 crystals, our DFT code and VASP agreed within 0.05 eV on a centre and 1 point on a share nine times in ten, but another choice of orbitals often changes a share by 10 to 60% of itself, and typically moves a centre by 0.1 eV, or by 0.3 for an early metal's d and 0.7 for a metal's p."}, "notes": ["Our DFT code projects the states on free atoms' orbitals, made orthogonal by Löwdin's method, and our own script averages over energy, so counts and shares are approximate.", "A shell's centre is the mean energy of the middle 80% of its filled states, over all its element's atoms, and its marks are the means around their 10% and 90% points. Its count includes its share of the bonds, so a formally empty shell has one too.", "Energies are from the Fermi level, and states are counted down to −12 eV, or −17 for Sc 3d. A shell may have gaps between its marks, so its centre is a mean and needn't be a level. Weight in a distant band can pull a mark far out, and the centre too.", "Densities of states are of both spins, and are converged to about 5%, except beside narrow peaks and in dips. Those at the Fermi level are averaged over about 0.1 eV, so beside a steep edge they take in its tail.", "The rest of the states lies in shells that aren't named, such as most elements' outer s, or in no orbital, as between the atoms. Most metals' empty p shells aren't projected on, so their neighbours' counts and shares take in part of that weight.", "The empty d shell of Ca is projected on for the shares, and not for the counts.", "The d shells of Ca and Sc are wide enough to take in part of the neighbours' states, so their weight in the filled states and at the Fermi level can be too high.", "These states are calculated without spin–orbit coupling, which would split Pt 5d."], "structure": {"cell": {"a": 6.733}, "sites": [["Ca", "4a", 0, 0, 0], ["Sc", "4b", 0.5, 0.5, 0.5], ["Pd", "4c", 0.25, 0.25, 0.25], ["Pt", "4d", 0.75, 0.75, 0.75]], "relaxed_in": "r²SCAN", "starting_structure": "a calculated one from the Alexandria database"}, "values": {"filled_shells": {"Sc 3d": {"electrons_per_atom": 1.8, "centre_eV": -2.49, "lower_mark_eV": -4.4, "upper_mark_eV": -0.2}, "Pd 4d": {"electrons_per_atom": 9.5, "centre_eV": -3.25, "lower_mark_eV": -4.2, "upper_mark_eV": -2.3}, "Pt 5d": {"electrons_per_atom": 9.2, "centre_eV": -3.45, "lower_mark_eV": -4.3, "upper_mark_eV": -2.3}}, "states_at_the_fermi_level_per_eV_per_atom": 0.52, "mean_states_per_eV_per_atom_in_ranges_from_the_fermi_level": {"−1.5 to 0 eV": 0.37, "−0.3 to 0 eV": 0.5, "0 to 0.3 eV": 0.55, "0 to 1.5 eV": 0.74}, "shares_at_the_fermi_level_percent": {"Sc 3d": 37, "Ca 3d": 15, "Pt 5d": 10, "Pd 4d": 6, "the rest": 31}, "states_at_the_fermi_level_per_eV_per_atom_of_its_element": {"Ca 3d": 0.32, "Sc 3d": 0.77, "Pd 4d": 0.14, "Pt 5d": 0.21}}, "ground_state": {"method": "r²SCAN", "program": "our DFT code", "energy_above_hull_meV_per_atom": 77, "magnetic_order": "none"}, "notes_on_the_results": {"notes": ["Within 1.5 eV of the Fermi level the density of states, per eV and atom and averaged over about 0.1 eV, is highest (1.15) at the upper end of that range. Within 1.5 eV of the Fermi level it is lowest (0.19) at −0.75 eV."]}, "run_times": {"this_property": ["Our DFT code, r²SCAN single point with density of states, 2 runs (4 atoms, 9×9×9 k-mesh, 17×17×17 k-mesh for the density of states): 13 to 20 s each on 4 vCPUs (AMD EPYC).", "Of these, the runs added for the analysis of the shells (methods run: r²SCAN) used 80 vCPU-seconds.", "Of these, the runs added for the analysis of the Fermi level (methods run: r²SCAN) used 52 vCPU-seconds.", "A calculation may also rest on runs that weren't added for it."]}}